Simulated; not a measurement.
{"formula": "TaSbO4", "space_group": "Pnna", "property": "spin–orbit splittings at the band edges", "method": {"name": "r²SCAN with spin–orbit coupling", "program": "dft", "known_error": "In our tests on 11 semiconductors with no atom heavier than tellurium, r²SCAN's split-off energies were typically 5% under the measured ones (in Carrier and Wei, arXiv:cond-mat/0403409), while its gaps are usually too narrow, and its spin splittings have had only one test against measurement (Sakano et al., arXiv:1205.3005)."}, "notes": ["The bands, and so the gap, were made self-consistent with spin–orbit coupling, with no atom moved.", "The crystal has an inversion, which with time reversal keeps every level twofold, so no band's spins are split.", "Coordinates of k are in the reciprocal axes of the conventional cell.", "The remaining notes are on the crystal's structure and ground state.", "In a wide-gap oxide of Ti, V, Nb, Ta, Mo or W, the gap in r²SCAN is typically 0 to 15% below the measured edge of absorption, by our tests."], "values": {"r²SCAN_gap_without_the_coupling_eV": 3.43, "r²SCAN_gap_with_the_coupling_eV": 3.35, "valence_top_at": "near k = (0, 0, 0.21)", "conduction_bottom_at": "Γ", "valence_spin_splitting_meV": 0, "valence_spin_splitting_coefficient_α_eV_Å": 0, "conduction_spin_splitting_meV": 0, "conduction_spin_splitting_coefficient_α_eV_Å": 0}, "measured": ["Measured on SbTaO4 (phase not stated): band gap 3.7 eV (powder).", "Measured on TaSbO4 (Pna21): band gap 3.7 eV (powder, diffuse reflectance)."], "structure": {"cell": {"a": 5.56, "b": 11.886, "c": 4.97}, "sites": [["Ta", "4d", 0.1236, 0.25, 0.25], ["Sb", "4c", 0.25, 0, 0.6958], ["O", "8e", 0.0808, 0.0948, 0.4165], ["O", "8e", 0.1513, 0.6991, 0.5076]], "relaxed_in": "r²SCAN", "starting_structure": "a calculated one from the Materials Project"}, "ground_state": {"method": "r²SCAN", "program": "dft", "energy_above_hull_meV_per_atom": 0, "magnetic_order": "none"}, "notes_on_the_results": {"notes": ["Without the coupling, the conduction edge at Γ has three levels within 130 meV. With it, the second pair of levels there lies 45 meV higher than the first, and the third 220 meV higher. The closest fit to one threefold level has a split-off energy of 156 meV, with the reverse of the coupling's sign in p orbitals. That doesn't count as a value, since without the coupling another level lies 416 meV higher, and the coupling here may be strong enough to mingle the two.", "Without the coupling, the valence edge isn't a threefold level that lies clear of the other bands, so it gets no split-off energy."]}, "run_times": {"this_property": ["r²SCAN+SOC single point with band energies (24 atoms, 24 k-points, with a search for the band edges over many further k-points): 9.3 min on 16 vCPUs (AMD EPYC)."]}}